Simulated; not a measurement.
{"formula": "LaBi", "space_group": "Fm-3m", "property": "Seebeck coefficient against doping and temperature", "of": {"carriers": "electrons"}, "method": {"name": "Boltzmann equation at a constant relaxation time, on HSE06's bands with spin–orbit coupling, as our own script fitted them to its levels and r²SCAN's", "program": "The DFT code and BoltzTraP2 26.3.1", "known_error": "In our tests on five undoped semimetals at 300 K, it had the wrong sign in two, and missed the measured coefficients by 8 to 79 μV/K, while it gave another, Fe₂VAl, a false gap of about 1 eV. In later tests with the DFT code on ScAs and WSi₂, whose bands overlap by over 1 eV, it had the right signs, and missed their small coefficients by up to 7 μV/K. Our only test on a doped crystal whose bands overlap by over 0.1 eV in r²SCAN was Cu₃SbSe₄, which is really a semiconductor, and there it missed measured coefficients by up to 370 μV/K."}, "notes": ["BoltzTraP2 interpolated the bands from 571 k-points that symmetry leaves distinct, and misses further points near the edges by about 1 meV.", "Each mass is that of one parabolic band with as many electrons and the same conductivity or Seebeck coefficient. Those are of the electrons alone, and count the undoped crystal's own among them.", "While one sign of carrier conducts, the coefficient depends on how the relaxation time changes with energy, and not on its length. The second set of values has scattering in proportion to the density of states, which in doped crystals missed measurements by more, nearly always falling short, and sometimes had the wrong sign. Among undoped semimetals it had the measured sign in CoSi, NbP, NbAs, TaAs and ScAs, but on r²SCAN's bands not in Fe₂VAl.", "Doping only moves the Fermi level in the static crystal's bands, which is crude at 10²¹ per cm³. Phonon drag and polarons are left out, and whether the crystal can be so doped or so heated isn't calculated."], "caution": "Some of these results are doubtful; see the notes after them.", "values": {"net_doping_per_cm3": [1e+18, 1e+19, 1e+20, 1e+21], "seebeck_coefficient_microvolt_per_K": {"300 K": [-10, -10, -11, -12], "600 K": [-18, -18, -20, -23], "900 K": [-21, -22, -25, -34]}, "seebeck_coefficient_with_scattering_by_density_of_states_microvolt_per_K": {"300 K": [-3, -3, -4, -2], "600 K": [-2, -2, -4, -5], "900 K": [-1, -1, -2, -7]}, "conductivity_over_relaxation_time_1e18_per_ohm_m_s": {"300 K": [82, 82, 85, 120], "600 K": [83, 84, 86, 120], "900 K": [86, 86, 89, 120]}, "undoped_seebeck_coefficient_microvolt_per_K": {"300 K": -10, "600 K": -18, "900 K": -21}, "undoped_seebeck_coefficient_with_scattering_by_density_of_states_microvolt_per_K": {"300 K": -3, "600 K": -2, "900 K": -1}, "undoped_conductivity_over_relaxation_time_1e18_per_ohm_m_s": {"300 K": 82, "600 K": 83, "900 K": 86}, "undoped_carriers_of_each_sign_per_cm3": {"300 K": 3.6e+20, "600 K": 3.7e+20, "900 K": 4e+20}, "fermi_level_above_the_conduction_band_bottom_eV": {"300 K": [0.26, 0.26, 0.28, 0.49], "600 K": [0.25, 0.25, 0.28, 0.48], "900 K": [0.25, 0.25, 0.27, 0.48]}, "conductivity_mass_in_electron_masses": {"300 K": [0.24, 0.24, 0.25, 0.32], "600 K": [0.25, 0.25, 0.26, 0.33], "900 K": [0.27, 0.27, 0.27, 0.34]}, "seebeck_mass_in_electron_masses": {"300 K": [0.67, 0.67, 0.68, 0.7], "600 K": [0.67, 0.67, 0.68, 0.72], "900 K": [0.69, 0.69, 0.69, 0.74]}, "highest_power_factor_over_relaxation_time_1e10_W_per_m_K2_s": {"300 K": 1.6, "600 K": 6.5, "900 K": 14}, "doping_at_that_power_factor_per_cm3": {"300 K": 1e+21, "600 K": 1e+21, "900 K": 1e+21}, "seebeck_coefficient_at_that_power_factor_microvolt_per_K": {"300 K": -12, "600 K": -23, "900 K": -34}, "overlap_of_these_bands_eV": 0.91}, "structure": {"cell": {"a": 6.626}, "sites": [["La", "4a", 0, 0, 0], ["Bi", "4b", 0.5, 0.5, 0.5]], "relaxed_in": "r²SCAN+rVV10", "starting_structure": "a calculated one from the Materials Project"}, "ground_state": {"method": "r²SCAN+rVV10", "program": "dft", "energy_above_hull_meV_per_atom": 0, "magnetic_order": "none"}, "notes_on_the_results": {"notes": ["The bands are r²SCAN's, corrected by a fit to HSE06's own levels at 58 k-points. Near the edges the fit misses a point that is left out of it by about 5 meV, on average.", "The bands have an overlap of 0.91 eV, against an overlap of 0.56 eV in r²SCAN with spin–orbit coupling. A narrow gap or an overlap can change much with the method, and these results with it. HSE06 places f bands only roughly, so these results would be unreliable if the narrow f bands of La lay near a band edge, which this calculation doesn't tell.", "Within 0.3 eV of their bottom, the conduction bands have minima at a point near k = (0.76, 0, 0) (6 valleys). Here k is in the reciprocal axes of the conventional cell. Valleys with a barrier of under 15 meV between them count as one.", "If the real crystal has a gap, even HSE06 may leave it too narrow or closed, since the structure was relaxed without one, which can move the bonds that set it.", "The undoped crystal's own electrons and holes change the coefficient by 10 μV/K or more up to 10²⁰ per cm³ at 300 K, up to 10²¹ at 600 K and up to 10²¹ at 900 K, and the second set's often at heavier doping and lower temperature too. Those values hang on the overlap, and on giving electrons and holes the same relaxation time.", "The undoped values hang on the overlap, and the coefficient above all on the assumption that electrons and holes have the same relaxation time.", "The highest power factor is sought among the dopings of 10¹⁷ to 10²¹ per cm³ that give the coefficient the carriers' own sign, and leave the Fermi level within 0.5 eV of the overlap. At 300, 600 and 900 K it is still rising at one of those limits. At 300, 600 and 900 K its coefficient is under 100 μV/K in size, so the carriers' own conduction of heat would leave a poor thermoelectric.", "The remaining notes are on the crystal's structure and ground state.", "Spin–orbit coupling takes the ground state's density of states at the Fermi level from 0.08 to 0.16 per eV per atom."]}, "run_times": {"this_property": ["r²SCAN single point, 2 runs (2 atoms): 4 s (5×5×5 k-mesh) and 7 s (14×14×14 k-mesh) on 4 vCPUs (AMD EPYC).", "r²SCAN single point with band energies, 3 runs (2 atoms, 9×9×9 k-mesh): from 5 s (bands at 5 k-points) to 8 s (bands at 332 k-points) on 4 vCPUs (AMD EPYC), summing to 20 s.", "r²SCAN+SOC single point with band energies, 8 runs (2 atoms, 9×9×9 k-mesh): from 10 s (bands at 10 k-points) to 24 s (bands at 176 k-points) on 4 vCPUs (AMD EPYC), summing to 2.0 min.", "Gaussian-process model of a hybrid's correction to the bands, 3 runs: 2 s each on 4 vCPUs (AMD EPYC), summing to 6 s.", "HSE06+SOC single point with band energies, 2 runs (2 atoms, 5×5×5 k-mesh, light settings): 3.1 min (bands at 20 k-points) and 4.9 min (bands at 28 k-points) on 16 vCPUs (AMD EPYC).", "BoltzTraP2, band interpolation and Boltzmann transport (2 atoms, 6 bands, 571 irreducible k-points): 32 s on 4 vCPUs (AMD EPYC).", "BoltzTraP2, band interpolation and search for valleys (2 atoms, 6 bands, 571 irreducible k-points): 34 s on 4 vCPUs (AMD EPYC).", "Together these used 2.4 vCPU-hours."]}}